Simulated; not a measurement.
{"formula": "Ti5InAl4", "space_group": "P4/mmm", "property": "Bader charges", "method": {"name": "r²SCAN, with Bader's analysis of the density", "program": "our DFT code", "known_error": "In our tests on over 100 crystals, our DFT code's and VASP's mean charges of an element differed by 0.01 e in the median, and by about 0.3 e at most, in perchlorates, where our DFT code's match a calculation with all the electrons."}, "notes": ["A Bader charge is not an oxidation state: in a salt it's usually smaller, and in an alloy it also counts how the atoms share the space.", "Our own script averages the atoms' charges, and gives any maximum of the density on a bond between two like atoms of a non-metal or metalloid to those atoms.", "Electrons between the atoms, as in an electride, count as an atom's unless the density has a maximum there."], "structure": {"cell": {"a": 2.854, "c": 20.425}, "sites": [["Ti", "1a", 0, 0, 0], ["Ti", "2g", 0, 0, 0.1966], ["Ti", "2g", 0, 0, 0.389], ["In", "1d", 0.5, 0.5, 0.5], ["Al", "2h", 0.5, 0.5, 0.0981], ["Al", "2h", 0.5, 0.5, 0.2936]], "relaxed_in": "r²SCAN", "starting_structure": "a calculated one from the Alexandria database"}, "values": {"mean_charges_e": {"Ti": 0.77, "In": -0.78, "Al": -0.77}, "mean_basin_volumes_Å3": {"Ti": 13.2, "In": 23.0, "Al": 19.3}}, "ground_state": {"method": "r²SCAN", "program": "our DFT code", "energy_above_hull_meV_per_atom": 6, "magnetic_order": "none"}, "run_times": {"this_property": ["Our DFT code, r²SCAN single point with Bader charges (10 atoms, 576 k-points): 21 s on 4 vCPUs (AMD EPYC)."]}}